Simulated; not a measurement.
{"formula": "Ce5ON4", "space_group": "Immm", "property": "plasma frequency and Fermi velocity", "method": {"name": "r²SCAN", "program": "The DFT code and BoltzTraP2 26.3.1", "known_error": "In our tests on 28 metals, its plasma frequencies missed the measured ones by 13% in the median and were mostly too high, most of all in the magnets Fe and FeSn, at 1.7 and 2.6 times the measured."}, "notes": ["BoltzTraP2 interpolated the bands from 2000 irreducible k-points. The sums over the Fermi surface are at 300 K, without spin–orbit coupling. The plasma frequency is Drude's, unscreened. All electrons are taken to have one mean free path λ, which isn't calculated. Correlations that make electrons heavier are left out.", "These are the figures of the magnetic order that is given, and can change much with that order.", "Where Ce's 4f states lie at the Fermi level, their correlation can make the real velocity and plasma frequency far lower.", "The remaining notes are on the crystal's structure and ground state.", "r²SCAN leaves the 4f electron of trivalent Ce at the Fermi level, which can make an insulator a metal. A partly filled 4f shell has several states in r²SCAN, and a calculation can end in one that is up to 0.1 eV per atom above the lowest.", "r²SCAN can give a metal moments that are too large, or that the real one lacks, and can choose the wrong order."], "caution": "The crystal's structure or ground state is in some doubt; see the notes after the results.", "values": {"plasma_frequency_eV": 3.13, "rms_fermi_velocity_1e5_m_per_s": 3.18, "resistivity_times_mean_free_path_1e-16_ohm_m2": 20.9, "lowest_plasma_frequency_eV": 2.91, "highest_plasma_frequency_eV": 3.26, "resistivity_times_mean_free_path_along_best_axis_1e-16_ohm_m2": 19.8, "resistivity_times_mean_free_path_along_worst_axis_1e-16_ohm_m2": 22.6}, "structure": {"cell": {"a": 3.586, "b": 5.085, "c": 17.937}, "sites": [["Ce", "2a", 0, 0, 0], ["Ce", "4i", 0, 0, 0.2], ["Ce", "4i", 0, 0, 0.3981], ["O", "2d", 0.5, 0, 0.5], ["N", "4j", 0.5, 0, 0.0992], ["N", "4j", 0.5, 0, 0.3021]], "relaxed_in": "r²SCAN", "starting_structure": "a calculated one from the Alexandria database"}, "ground_state": {"method": "r²SCAN", "program": "dft", "energy_above_hull_meV_per_atom": 4, "magnetic_order": "antiferromagnetic", "kind_of_order_is_decided_in_this_method": false}, "notes_on_the_results": {"notes": ["The plasma frequency is 3.26 eV along c, 3.21 along a and 2.91 along b, with a root mean square of 3.13. On their own k-mesh, these sums have 0.61 states per eV and atom at the Fermi level.", "The resistivity times λ is 19.8 × 10⁻¹⁶ Ω m² along a, 20.5 along b and 22.6 along c, with a harmonic mean of 20.9.", "The remaining notes are on the crystal's structure and ground state.", "The magnetic order is undecided, since the lowest states are too close to rank with confidence."]}, "run_times": {"this_property": ["r²SCAN single point with band energies, 14 runs (20 atoms, 400 k-points, spin-polarised): from 62 s to 6.1 min (both of those: bands at 400 k-points) on 16 vCPUs, summing to 35 min.", "BoltzTraP2, band interpolation and Boltzmann transport, 5 runs (20 atoms): from 6 s (26 bands, 56 irreducible k-points) to 44 s (26 bands, 2,000 irreducible k-points) on 4 vCPUs (AMD EPYC), summing to 73 s.", "Together these used 9.4 vCPU-hours."]}}